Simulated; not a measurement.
{"material": "amorphous SiO₂/largely crystalline HfO₂ with an oxide layer of 75% Sr and 25% V", "family": "dipole layers between amorphous silica and largely crystalline hafnia", "design": {"dopant": "V", "codopant": "Sr", "share": 75}, "added_cations_1e14_per_cm2": {"Sr": 5.44, "V": 1.81}, "method": "Learned potentials made this structure. NEP89 quenched the two films, and PET-MAD relaxed them, and then, with every mass set to 25 u, melted the middle of the stack at 5000 K, held it at 3200 K for 4.5 ps, cooled it to 1400 K in 9 ps and then to 100 K, and relaxed it. r²SCAN at 500 eV (PAW, Γ point, dipole correction) then relaxed it for up to 12 steps, towards 0.12 eV/Å. Atoms tagged 0 stayed where the potentials put them, and those tagged 2 moved as one body. The undoped stacks' and crystalline oxides' values were calculated beforehand in the DFT code, with the same PAW files. A threshold shift is the vacuum step of a blank, which is the same stack with a layer of HfO₂, less this stack's.", "check_against_measurements": "This method missed its check: for six elements, differences between mean shifts were 0.32 V off, where 0.25 was allowed and predicting no change gives 0.44. That supports a large change's direction, and not its size. The other quantities are unchecked. Measured with Sr alone, in other stacks: the most negative of five caps of unknown dose (Kirsch et al., Applied Physics Letters, 2008), whose shifts were 0.25 to 0.6 V in size (Sivasubramani et al., VLSI Symposium 2007). No measured shift was compared for V.", "limits": "There is no silicon channel, gate metal or fixed charge, and the layer was put at the interface by hand. The potentials have no explicit long-range electrostatics. PET-MAD's energies favour large dipoles more than r²SCAN's do, so it probably exaggerates differences between layers. The slab's free faces can set its gap. The melt's height is fixed by an assumed volume for each oxide, which the added thickness mostly repeats.", "note": "This is one small glass. Its step scatters from glass to glass by 0.6 to 1.2 V, depending on the layer, so only the mean of many is a prediction. A state's shares are as the DFT code divides it among the atoms, and another division would give other shares.", "zero_of_the_shifts": "The blank only adds HfO₂ to HfO₂, which should shift nothing, yet its vacuum step lies 0.26 ± 0.05 V from that of the stack with no layer, for an unknown cause. So the zero of these shifts is unsure by about that much, and those from the blank were mostly more negative than the measured ones.", "threshold_shift_of_all_cells_V": {"mean": -0.966, "standard_error": 0.083, "cells": 128, "mean_from_the_stack_with_no_layer": -0.702}, "r2SCAN": {"vacuum_step_hafnia_less_silica_eV": -0.406, "slab_gap_eV": 1.481, "highest_filled_state_shares": {"Si": 0.04, "O": 0.95, "Hf": 0.0, "Sr": 0.01, "V": 0.0}, "lowest_empty_state_shares": {"Si": 0.01, "O": 0.27, "Hf": 0.02, "Sr": 0.01, "V": 0.7}, "threshold_shift_V": -1.46, "largest_force_left_eV_per_angstrom": 0.093, "dopants": {"Sr": {"effective_coordination_number": 5.48, "oxygen_bond_angstrom": 2.524, "share_of_its_oxygens_on_Si": 0.55, "share_of_its_oxygens_on_Hf": 0.38}, "V": {"effective_coordination_number": 3.57, "oxygen_bond_angstrom": 1.691, "share_of_its_oxygens_on_Si": 0.12, "share_of_its_oxygens_on_Hf": 0.38}}, "Si_O_Si_bridges": 41, "oxygens_on_one_Si": 13, "O_O_bonds": 0}, "structure_from_the_learned_potentials": {"cell_angstrom": [10.5, 10.5, 29.0], "elements": "Si O O O O Si O Si O O O O O O O O Si O O O O Si Si O Si Si Si Si O O O O O O O O O Si O O O Si Si O O O Si O Si Si Si Si O O Si O O O O O O O Si Si O O Si Si O Si O O O O O O O Hf O O O O O O Hf Hf Hf Hf Hf Hf Hf O O Hf Hf Hf Hf Hf Hf Hf Hf Hf Hf O O O O O Hf O O O Hf O O Hf O O O O O O O O O O O O O Hf O O Hf O O O O O Hf O O O O O O O Sr O Sr O O Sr O O Sr O Sr O Sr O V O V", "tags": "0000011001100101111111111000100010000001101111100111010010010100111111102211121211121211122221211111122122122111212211122212221222112222111221121111111111111111111", "positions_angstrom": [[9.438, 1.567, 7.207], [3.667, 6.087, 7.366], [10.252, 8.343, 5.586], [7.912, 2.169, 7.36], [0.241, 3.894, 8.488], [0.713, 5.523, 13.763], [5.262, 2.57, 16.474], [0.986, 3.529, 7.115], [6.335, 0.138, 7.121], [5.91, 6.613, 12.17], [4.674, 10.031, 10.859], [3.45, 8.221, 8.89], [4.907, 9.695, 5.23], [0.889, 1.911, 10.783], [9.073, 8.654, 8.086], [7.695, 10.386, 12.969], [2.563, 6.231, 11.264], [5.33, 2.028, 11.711], [1.406, 5.844, 10.114], [2.4, 10.46, 11.926], [10.073, 6.433, 13.274], [5.608, 5.842, 10.823], [9.345, 3.119, 13.738], [0.26, 3.912, 13.744], [10.499, 5.166, 9.547], [6.342, 1.71, 7.477], [2.511, 9.424, 8.3], [1.383, 8.343, 5.79], [2.086, 5.557, 12.706], [2.467, 2.821, 7.237], [5.47, 8.047, 7.17], [5.261, 2.635, 6.66], [6.801, 4.667, 10.615], [9.355, 0.16, 6.426], [1.267, 4.969, 6.441], [10.402, 2.577, 6.351], [9.43, 6.233, 8.826], [3.481, 10.419, 5.641], [10.253, 1.352, 8.601], [1.713, 10.192, 9.432], [5.465, 6.557, 9.336], [2.72, 5.62, 6.12], [2.049, 0.778, 10.567], [9.601, 4.784, 10.83], [5.793, 1.562, 9.067], [2.95, 7.801, 11.43], [3.881, 2.957, 15.708], [7.583, 8.795, 5.841], [6.082, 9.27, 6.306], [4.944, 1.159, 10.434], [3.602, 9.282, 11.939], [8.843, 7.637, 9.271], [2.229, 6.995, 5.356], [9.462, 0.241, 11.003], [9.071, 9.065, 6.497], [2.196, 9.582, 5.071], [10.153, 9.452, 13.242], [1.453, 8.596, 7.396], [3.56, 4.339, 5.453], [8.159, 7.914, 10.592], [3.37, 10.364, 7.282], [1.363, 5.72, 15.25], [4.518, 7.212, 8.179], [3.714, 2.834, 6.14], [9.674, 1.625, 13.289], [8.606, 2.59, 10.309], [9.258, 0.115, 12.687], [8.202, 3.966, 11.094], [3.875, 2.055, 14.36], [9.854, 1.545, 10.183], [3.352, 1.659, 10.14], [3.457, 1.497, 5.21], [0.292, 9.83, 21.902], [3.796, 2.056, 22.11], [2.039, 6.019, 20.188], [0.593, 8.83, 18.203], [7.326, 1.178, 18.29], [7.295, 0.583, 23.491], [5.407, 5.993, 20.01], [7.291, 9.829, 21.904], [5.66, 3.456, 20.075], [5.547, 8.646, 20.198], [1.991, 3.406, 20.286], [5.543, 6.99, 23.922], [7.302, 4.979, 19.668], [3.794, 0.582, 23.49], [9.075, 2.184, 18.645], [7.307, 10.103, 19.8], [2.072, 4.821, 16.837], [2.043, 8.421, 22.387], [9.044, 3.174, 22.406], [9.042, 4.548, 23.876], [2.045, 1.733, 23.926], [2.044, 7.536, 18.735], [5.544, 8.42, 22.386], [0.231, 10.054, 19.769], [2.033, 2.143, 18.597], [5.482, 2.161, 18.466], [5.37, 7.389, 18.502], [3.73, 4.864, 19.872], [3.789, 10.113, 19.803], [7.292, 5.84, 23.501], [3.793, 5.84, 23.501], [3.769, 0.979, 18.181], [9.042, 6.989, 23.922], [5.542, 9.794, 23.854], [0.234, 1.081, 18.238], [2.041, 4.548, 23.875], [5.544, 3.172, 22.407], [5.519, 0.699, 19.989], [3.627, 3.581, 18.373], [2.028, 0.681, 20.02], [0.293, 5.839, 23.5], [6.565, 5.111, 15.322], [3.791, 4.58, 21.922], [0.294, 0.583, 23.49], [0.545, 3.638, 18.13], [9.02, 0.779, 20.082], [2.033, 8.718, 20.346], [0.292, 4.581, 21.92], [5.543, 4.548, 23.875], [7.294, 4.582, 21.92], [6.952, 6.229, 18.086], [0.294, 2.058, 22.111], [9.046, 9.793, 23.855], [2.042, 6.989, 23.92], [9.016, 5.518, 16.208], [3.793, 7.304, 22.105], [0.292, 7.303, 22.103], [9.044, 8.419, 22.387], [5.236, 7.85, 16.294], [9.092, 5.919, 19.734], [2.045, 3.172, 22.407], [9.044, 1.732, 23.928], [7.293, 7.303, 22.104], [7.295, 2.058, 22.112], [3.704, 4.561, 15.493], [0.825, 6.094, 17.967], [0.308, 4.903, 19.774], [5.546, 1.732, 23.929], [2.044, 9.795, 23.855], [3.52, 6.147, 18.014], [6.874, 8.985, 18.047], [3.788, 9.828, 21.902], [7.855, 8.408, 15.543], [7.614, 3.708, 17.956], [4.684, 6.524, 14.269], [5.885, 10.426, 15.639], [6.418, 1.608, 13.85], [8.18, 3.698, 12.703], [8.979, 8.8, 20.143], [3.455, 10.284, 15.448], [2.382, 2.67, 16.447], [4.059, 9.046, 13.452], [9.111, 7.446, 17.728], [9.097, 3.441, 20.197], [8.271, 7.862, 13.058], [3.952, 5.317, 11.003], [3.134, 3.094, 12.317], [3.675, 8.742, 18.293], [6.514, 9.014, 16.279], [8.5, 3.105, 15.161], [7.793, 4.468, 16.198]]}, "structure_after_r2SCAN": {"cell_angstrom": [10.5, 10.5, 29.0], "elements": "Si O O O O Si O Si O O O O O O O O Si O O O O Si Si O Si Si Si Si O O O O O O O O O Si O O O Si Si O O O Si O Si Si Si Si O O Si O O O O O O O Si Si O O Si Si O Si O O O O O O O Hf O O O O O O Hf Hf Hf Hf Hf Hf Hf O O Hf Hf Hf Hf Hf Hf Hf Hf Hf Hf O O O O O Hf O O O Hf O O Hf O O O O O O O O O O O O O Hf O O Hf O O O O O Hf O O O O O O O Sr O Sr O O Sr O O Sr O Sr O Sr O V O V", "tags": "0000011001100101111111111000100010000001101111100111010010010100111111102211121211121211122221211111122122122111212211122212221222112222111221121111111111111111111", "positions_angstrom": [[9.438, 1.567, 7.207], [3.667, 6.087, 7.366], [10.252, 8.343, 5.586], [7.912, 2.169, 7.36], [0.241, 3.894, 8.488], [0.672, 5.686, 13.551], [5.16, 2.796, 16.171], [0.986, 3.529, 7.115], [6.335, 0.138, 7.121], [5.92, 6.646, 12.074], [4.688, 10.086, 10.808], [3.45, 8.221, 8.89], [4.907, 9.695, 5.23], [0.91, 1.958, 10.743], [9.073, 8.654, 8.086], [7.704, 10.612, 12.905], [2.583, 6.288, 11.143], [5.279, 2.141, 11.631], [1.426, 5.898, 9.996], [2.403, 10.484, 11.88], [10.057, 6.538, 12.917], [5.637, 5.842, 10.751], [9.382, 3.195, 13.698], [0.244, 4.074, 13.689], [10.517, 5.18, 9.516], [6.342, 1.71, 7.477], [2.511, 9.424, 8.3], [1.383, 8.343, 5.79], [2.062, 5.601, 12.542], [2.467, 2.821, 7.237], [5.47, 8.047, 7.17], [5.261, 2.635, 6.66], [6.837, 4.674, 10.556], [9.355, 0.16, 6.426], [1.267, 4.969, 6.441], [10.402, 2.577, 6.351], [9.43, 6.233, 8.826], [3.481, 10.419, 5.641], [10.253, 1.352, 8.601], [1.697, 10.193, 9.415], [5.511, 6.546, 9.268], [2.72, 5.62, 6.12], [2.046, 0.799, 10.528], [9.647, 4.737, 10.787], [5.797, 1.594, 9.045], [2.973, 7.846, 11.366], [3.74, 3.088, 15.435], [7.583, 8.795, 5.841], [6.082, 9.27, 6.306], [4.93, 1.213, 10.393], [3.62, 9.331, 11.874], [8.798, 7.623, 9.242], [2.229, 6.995, 5.356], [9.557, 0.242, 11.032], [9.071, 9.065, 6.497], [2.196, 9.582, 5.071], [10.109, 9.528, 13.335], [1.453, 8.596, 7.396], [3.56, 4.339, 5.453], [8.023, 7.917, 10.501], [3.37, 10.364, 7.282], [1.312, 6.055, 15.001], [4.518, 7.212, 8.179], [3.714, 2.834, 6.14], [9.81, 1.722, 13.261], [8.601, 2.562, 10.294], [9.292, 0.211, 12.725], [8.226, 3.962, 11.046], [3.737, 2.094, 14.162], [9.87, 1.546, 10.186], [3.338, 1.669, 10.062], [3.457, 1.497, 5.21], [0.177, 10.113, 21.553], [3.682, 2.339, 21.761], [1.939, 6.294, 19.853], [0.495, 9.09, 17.862], [7.223, 1.421, 17.945], [7.18, 0.867, 23.142], [5.295, 6.268, 19.689], [7.176, 10.112, 21.555], [5.534, 3.733, 19.751], [5.42, 8.923, 19.849], [1.883, 3.683, 19.941], [5.428, 7.274, 23.573], [7.2, 5.256, 19.354], [3.68, 0.865, 23.14], [8.97, 2.434, 18.295], [7.209, 10.376, 19.464], [1.981, 5.037, 16.545], [1.928, 8.704, 22.037], [8.929, 3.457, 22.057], [8.927, 4.831, 23.526], [1.93, 2.017, 23.577], [1.94, 7.796, 18.391], [5.429, 8.704, 22.037], [0.125, 10.317, 19.424], [1.919, 2.394, 18.284], [5.389, 2.421, 18.161], [5.264, 7.634, 18.179], [3.625, 5.132, 19.534], [3.687, 10.371, 19.46], [7.178, 6.123, 23.152], [3.678, 6.124, 23.151], [3.668, 1.241, 17.865], [8.928, 7.272, 23.572], [5.427, 10.078, 23.504], [0.132, 1.335, 17.912], [1.926, 4.831, 23.526], [5.43, 3.455, 22.058], [5.418, 0.971, 19.662], [3.516, 3.851, 18.027], [1.921, 0.939, 19.697], [0.178, 6.123, 23.15], [6.503, 5.199, 14.973], [3.677, 4.863, 21.572], [0.179, 0.867, 23.14], [0.44, 3.896, 17.791], [8.918, 1.056, 19.739], [1.934, 8.982, 19.992], [0.178, 4.865, 21.571], [5.428, 4.832, 23.526], [7.179, 4.865, 21.571], [6.852, 6.483, 17.756], [0.179, 2.342, 21.762], [8.931, 10.076, 23.505], [1.927, 7.273, 23.571], [8.919, 5.743, 15.873], [3.679, 7.587, 21.756], [0.178, 7.586, 21.754], [8.929, 8.702, 22.038], [5.16, 8.054, 16.006], [8.989, 6.191, 19.397], [1.93, 3.456, 22.057], [8.93, 2.015, 23.579], [7.178, 7.586, 21.754], [7.181, 2.341, 21.763], [3.558, 4.676, 15.126], [0.724, 6.338, 17.646], [0.201, 5.172, 19.435], [5.432, 2.016, 23.58], [1.93, 10.078, 23.506], [3.428, 6.402, 17.669], [6.792, 9.224, 17.736], [3.674, 10.112, 21.552], [7.785, 8.616, 15.272], [7.464, 3.958, 17.669], [4.599, 6.65, 14.074], [5.784, 10.638, 15.412], [6.374, 1.826, 13.757], [8.195, 3.714, 12.654], [8.875, 9.074, 19.799], [3.342, 10.361, 15.307], [2.244, 2.868, 16.172], [4.08, 9.079, 13.371], [9.042, 7.693, 17.369], [8.986, 3.71, 19.842], [8.232, 7.971, 12.925], [3.964, 5.361, 10.893], [3.052, 3.194, 12.188], [3.563, 9.011, 17.921], [6.438, 9.222, 15.989], [8.521, 3.204, 15.109], [7.717, 4.668, 15.935]]}, "run_times": ["melt and quench of 2 cells with the learned potential PET-MAD, 64 runs (163 atoms): 2,560 to 5,248 s each on 4 vCPUs (AMD EPYC, Intel Xeon).", "r²SCAN relaxation, 128 runs (163 atoms): 107 to 1,574 s each on 16 vCPUs (AMD EPYC, Intel Xeon).", "HSE06 single point, 4 runs (163 atoms): 439 to 1,027 s each on 16 vCPUs (AMD EPYC, Intel Xeon)."]}